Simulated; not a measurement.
{"formula": "Y2Ni4Al3", "space_group": "Cmce", "property": "relaxed structure and formation energy", "method": {"name": "r²SCAN", "program": "dft", "known_error": "On alloys and other crystals with few anions or none in our tests, it missed measured formation enthalpies by 0.05 eV per atom and volumes by 1.5% on average. Its competing phases and elements may have used any of our builds. Put on one zero, their energies agreed within 0.13 meV per atom in nine of ten, but about one magnetic run in fifty ended in another state."}, "notes": ["A learned potential took the relaxation's first steps, and DFT finished it. No distortion of lower symmetry was looked for, except any that an order of spins or orbitals brings, so the crystal may be unstable against one.", "The hull is built from a list of measured and predicted phases of these elements, in the same method. Most of those were relaxed by a learned potential and then loosely by DFT, which in a few left the potential's cell as it was.", "In our tests the cohesive energies of 22 transition metals missed by 0.4 eV per atom on average, and a compound carries its elements' errors in proportion.", "The states at the Fermi level are averaged over about 0.1 eV.", "A label such as Ni1 counts that element's sites, in the structure's order.", "The formation energy is relative to hcp Y (ferromagnetic in r²SCAN, unlike the real metal; the moments lower that metal by about 40 meV per Y atom), ferromagnetic fcc Ni and fcc Al.", "Our list of phases has no other structure of this formula, so none was compared."], "values": {"formation_energy_eV_per_atom": -0.556, "energy_above_hull_meV_per_atom": 51, "cohesive_energy_eV_per_atom": 4.74, "band_gap_eV": 0.0, "states_at_fermi_level_per_eV_per_atom": 0.56, "unenhanced_sommerfeld_coefficient_mJ_per_K2_per_mol_of_atoms": 1.31, "density_g_per_cm3": 5.81, "volume_Å3_per_atom": 15.67, "magnetic_order": "none", "dimensions_of_bonding": 3, "is_polar": false, "nearest_neighbours_Å": {"Ni–Al": 2.44, "Y–Ni": 2.73}, "neighbours": {"Y": "8 Ni at 2.73 to 3.44 Å, 7 Al at 3.01 to 3.31 Å and 3 Y (1 at 3.38 and 2 at 3.54 Å)", "Ni1": "3 Al (2 at 2.44 and 1 at 2.45 Å), 4 Ni (2 at 2.70 and 2 at 2.71 Å) and 4 Y (2 at 2.73 and 2 at 3.20 Å)", "Ni2": "5 Al (2 at 2.44, 2 at 2.57 and 1 at 2.60 Å), 2 Ni at 2.71 Å and 3 Y (2 at 2.93 and 1 at 2.97 Å)", "Al1": "6 Ni (4 at 2.44 and 2 at 2.60 Å) and 6 Y (4 at 3.19 and 2 at 3.27 Å) [icosahedron]", "Al2": "5 Ni (2 at 2.44, 1 at 2.45 and 2 at 2.57 Å), 2 Al at 2.70 Å and 4 Y (2 at 3.01 and 2 at 3.31 Å)"}, "lowest_mixture_of_other_formulas": [{"formula": "YNi3Al2", "space_group": "P6/mmm", "share_of_atoms": 0.667, "formation_energy_eV_per_atom": -0.611, "structure_is_by_analogy": true}, {"formula": "YNiAl", "space_group": "Pnma", "share_of_atoms": 0.333, "formation_energy_eV_per_atom": -0.598, "structure_is_by_analogy": true}], "energy_above_that_mixture_meV_per_atom": 51}, "structure": {"cell": {"a": 5.408, "b": 15.11, "c": 6.906}, "sites": [["Y", "8f", 0, 0.1048, 0.4151], ["Ni", "8e", 0.25, 0.4285, 0.25], ["Ni", "8f", 0, 0.1717, 0.0103], ["Al", "4a", 0, 0, 0], ["Al", "8e", 0.25, 0.2663, 0.25]], "relaxed_in": "r²SCAN", "before_relaxation": {"source": "a calculated one from the Alexandria database", "space_group": "Cmce", "cell": {"a": 5.451, "b": 15.179, "c": 6.967}, "sites": [["Y", "8f", 0, 0.1049, 0.4138], ["Ni", "8e", 0.25, 0.4295, 0.25], ["Ni", "8f", 0, 0.172, 0.012], ["Al", "4a", 0, 0, 0], ["Al", "8e", 0.25, 0.2667, 0.25]]}}, "notes_on_the_results": {"notes": ["The relaxed crystal is itself among the listed phases, one from Alexandria.", "No lower state came from starting with parallel or opposed spins."]}, "run_times": {"relaxation_and_ground_state": ["The learned potential PET-OMat, first guess at the structure, which DFT may not use (18 atoms): 14 s on 4 vCPUs (AMD EPYC).", "r²SCAN single point, 11 runs: from 11 s (18 atoms, 120 k-points, light settings) to 52 s (36 atoms, 60 k-points, spin-polarised, light settings) on 4 vCPUs, summing to 5.6 min.", "r²SCAN single point (36 atoms, 96 k-points, spin-polarised, light settings): 66 s on 16 vCPUs (AMD EPYC).", "r²SCAN relaxation (18 atoms, 144 k-points, 6 steps): 27 s on 4 vCPUs (AMD EPYC 9R45).", "r²SCAN single point with band energies (18 atoms, 160 k-points, bands at 152 k-points): 47 s on 4 vCPUs (Intel Xeon Platinum 8488C).", "Together these used 46 vCPU-minutes."]}}